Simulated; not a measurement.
{"formula": "ZrMoN2", "space_group": "Pnma", "property": "band gap", "method": {"name": "HSE06, without phonons or spin–orbit coupling", "program": "dft", "known_error": "In our tests HSE06 closed several narrow gaps, of up to 0.3 eV, and an optical one of 0.75 eV. A zero can also be false where the real crystal has a lower symmetry."}, "notes": ["The calculation keeps the crystal's symmetry, so it could miss a gap that needs orbitals or charges to order, or atoms to pair."], "structure": {"cell": {"a": 5.521, "b": 3.051, "c": 10.464}, "sites": [["Zr", "4c", 0.088, 0.25, 0.1522], ["Mo", "4c", 0.4293, 0.25, 0.9072], ["N", "4c", 0.1602, 0.25, 0.7548], ["N", "4c", 0.277, 0.25, 0.5]], "relaxed_in": "r²SCAN", "starting_structure": "a calculated one from the Alexandria database"}, "values": {"band_gap_eV": 0.0}, "ground_state": {"method": "r²SCAN", "program": "dft", "energy_above_hull_meV_per_atom": 0, "band_gap_eV": 0.0, "magnetic_order": "none"}, "run_times": {"this_property": ["HSE06 single point with band energies (16 atoms, 135 k-points, bands at 12 k-points): 3.3 min on 16 vCPUs (AMD EPYC).", "HSE06 single point (16 atoms, 135 k-points): 37 s on 16 vCPUs (AMD EPYC).", "Together these used 62 vCPU-minutes."]}}